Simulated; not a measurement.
{"material": "amorphous Ge₁₅S₇₀Te₁₅", "nominal_atomic_percent": {"Ge": 15.0, "S": 70.0, "Te": 15.0}, "how_its_cells_were_made": "A learned potential (a NEP) cooled 6 melts of about 100 atoms (starting temperature 1200 K) at 0.7 K/ps, under 0.3 GPa, and another, PET-MAD, annealed them. VASP, in r²SCAN+rVV10 without spin, then relaxed each glass's atoms and volume at 0 K. The melts were cooled under a load, which was chosen to bring six trial glasses near their measured densities. So fast a quench leaves more disorder than a real glass has, and the composition may really crystallise or unmix.", "cell": "Number 3 of 6. One cell's values scatter about the glass's.", "atoms_in_the_cell": {"Ge": 15, "S": 70, "Te": 15}, "structure": {"method": "A learned potential's quench, last relaxed in r²SCAN+rVV10 by our DFT code.", "cubic_cell_side_angstrom": 14.147, "positions_angstrom": {"Ge": [[6.86, 3.13, 13.55], [9.97, 5.63, 5.68], [6.93, 4.97, 7.1], [11.57, 7.86, 10.39], [12.73, 5.01, 2.7], [9.05, 10.35, 10.38], [7.96, 13.8, 4.11], [7.33, 3.12, 10.18], [7.86, 0.05, 0.8], [4.33, 10.65, 1.48], [0.92, 3.04, 7.72], [13.54, 2.9, 0.88], [6.86, 11.15, 13.36], [10.5, 7.61, 3.61], [9.26, 10.57, 4.92]], "S": [[6.75, 3.64, 5.27], [1.27, 12.43, 13.25], [11.48, 11.29, 0.69], [7.09, 1.85, 6.28], [12.37, 5.66, 8.02], [11.02, 11.93, 5.35], [8.41, 11.5, 8.55], [0.61, 4.47, 1.89], [10.8, 11.39, 11.17], [9.74, 9.59, 2.96], [8.76, 6.2, 3.89], [7.48, 5.16, 12.83], [11.39, 7.36, 5.64], [6.07, 2.09, 11.72], [11.0, 3.71, 5.13], [8.22, 12.88, 13.2], [2.75, 1.55, 13.82], [6.02, 6.93, 6.45], [13.71, 5.26, 12.79], [2.97, 3.33, 10.37], [13.01, 8.95, 9.14], [1.01, 13.94, 7.44], [12.57, 10.57, 5.17], [4.21, 9.73, 7.79], [5.81, 3.93, 8.72], [4.24, 12.83, 5.82], [6.2, 0.87, 3.45], [5.31, 6.22, 2.67], [3.96, 13.5, 9.09], [12.08, 7.09, 2.13], [11.87, 5.63, 9.99], [2.03, 1.39, 6.65], [7.45, 9.95, 7.59], [1.1, 8.29, 6.66], [14.08, 0.81, 1.45], [7.42, 11.84, 5.03], [3.22, 11.84, 2.96], [7.12, 9.34, 0.51], [12.12, 0.19, 1.53], [6.98, 10.22, 11.36], [9.02, 5.34, 7.69], [4.79, 11.87, 13.76], [11.94, 7.91, 12.63], [11.85, 13.13, 14.01], [2.61, 6.86, 11.42], [8.99, 9.06, 6.56], [6.29, 9.94, 2.29], [8.87, 1.03, 5.66], [13.19, 10.29, 1.23], [12.91, 4.39, 4.86], [1.66, 4.92, 6.95], [5.79, 14.08, 1.66], [12.86, 2.5, 7.65], [8.69, 4.52, 11.28], [1.67, 7.35, 1.14], [8.69, 1.66, 9.13], [3.72, 11.9, 10.37], [8.62, 2.09, 0.32], [5.92, 7.28, 9.92], [4.9, 5.46, 0.81], [5.22, 3.4, 0.91], [5.26, 12.93, 7.56], [9.24, 13.39, 2.36], [11.0, 1.49, 11.55], [9.33, 0.66, 10.84], [11.67, 5.93, 13.0], [9.4, 8.19, 9.95], [13.52, 3.25, 12.79], [0.98, 2.86, 9.95], [11.52, 3.45, 1.68]], "Te": [[3.56, 10.5, 5.07], [0.39, 6.88, 8.32], [1.88, 0.34, 12.12], [4.34, 7.41, 8.16], [1.95, 10.51, 9.49], [3.45, 5.57, 4.07], [11.55, 12.7, 8.97], [0.08, 11.18, 11.62], [4.61, 8.13, 11.91], [12.91, 0.3, 6.65], [2.7, 9.24, 0.02], [14.03, 11.2, 3.34], [2.89, 4.63, 12.38], [12.97, 0.23, 10.5], [1.7, 7.66, 3.56]]}}, "density": {"method": "The volume that VASP's r²SCAN+rVV10 gave after the learned potential's quench.", "known_error": "It was about 4% under the measured density in 32 chalcogenide glasses and films.", "g_per_cm3": 3.08}, "thermal_conductivity": {"method": "Calculated by the harmonic theory of Allen and Feldman, in r²SCAN+rVV10 without spin, by our plane-wave PAW DFT code. That relaxed the cell's atoms again at its volume, to 0.003 eV/Å, and found its force constants by perturbation theory, at 300 eV and Γ. They were interpolated to 4×4×4 wavevectors. The long-ranged forces of the Born charges are left out in this cell, where the filled and empty levels at that k-point, which may be a defect's, lie within 0.5 eV, and the levels there are smeared by 0.05 eV. A mode's diffusivity sums its couplings to the others by the heat flux, and we gave that sum's delta function a Gaussian's standard deviation of 0.55 meV, which is four spacings of the lower half of the modes. The modes have Bose–Einstein statistics, and the structure is frozen at every temperature. Anharmonicity, the long free paths of sound waves, any electrons' heat and a film's interfaces are left out.", "known_error": "It usually reads low, and it failed its check on changes. For about 35 chalcogenide glasses and films at room temperature, it gave a median of about 0.75 of the measured value, and 0.6 to 1.15 for eight in ten. Most bulk selenides read about 0.7, as did Ge₂Sb₂Te₅, the best-measured film, while one laboratory's films and two Te-rich glasses mostly read high. It followed the changes among bulk Ge–Ga–Se glasses, but among like tellurides it did worse than assuming none. Other temperatures are unchecked, and many such glasses soften or crystallise below 600 K.", "at_300_k_w_per_m_k": 0.166, "along_x_y_and_z_at_300_k_w_per_m_k": [0.123, 0.183, 0.193], "by_temperature_w_per_m_k": {"100 K": 0.145, "150 K": 0.156, "200 K": 0.161, "250 K": 0.164, "300 K": 0.166, "400 K": 0.168, "500 K": 0.169, "600 K": 0.169}}, "run_times": ["r²SCAN+rVV10 relaxation, perturbation theory and Allen–Feldman sums in our DFT code (100 atoms): 539 s on 16 vCPUs (AMD EPYC)."]}